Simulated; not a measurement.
{"formula": "C10H12Cl2N4O2Zn", "space_group": "P-1", "property": "band gap", "method": {"name": "HSE06, without phonons or spin–orbit coupling, but for the values that name the coupling", "program": "dft", "known_error": "In our tests on crystals of molecules or rare-gas atoms, HSE06's gap was 2 to 4.6 eV narrower than our G₀W₀'s and 3.8 narrower than one measured band gap, though 0.3 above one edge of absorption."}, "notes": ["HSE06's band edges were sought on its k-mesh, at points where the ground state's bands lie at or near their edges, and where its own levels pointed to a narrower gap. So a place that symmetry doesn't fix is usually taken from those bands, and is only rough.", "Coordinates of k are in the reciprocal axes of the conventional cell."], "structure": {"cell": {"a": 7.158, "b": 9.489, "c": 11.224, "alpha": 107.42, "beta": 107.78, "gamma": 103.19}, "sites": [["Zn", "2i", 0.0706, 0.3642, 0.3691], ["C", "2i", 0.0578, 0.3224, 0.9387], ["C", "2i", 0.0839, 0.2042, 0.9844], ["C", "2i", 0.1755, 0.0121, 0.3888], ["C", "2i", 0.1792, 0.375, 0.8743], ["C", "2i", 0.2313, 0.1372, 0.9649], ["C", "2i", 0.3063, 0.108, 0.3405], ["C", "2i", 0.3248, 0.3051, 0.8519], ["C", "2i", 0.3493, 0.1861, 0.8976], ["C", "2i", 0.4021, 0.4527, 0.294], ["C", "2i", 0.4554, 0.3472, 0.7791], ["O", "2i", 0.4164, 0.3145, 0.292], ["O", "2i", 0.4535, 0.738, 0.2647], ["N", "2i", 0.2748, 0.2383, 0.3395], ["N", "2i", 0.2839, 0.5114, 0.3428], ["N", "2i", 0.4484, 0.0596, 0.3043], ["N", "2i", 0.4756, 0.4883, 0.7651], ["H", "2i", -0.009, 0.1676, 0.0373], ["H", "2i", 0.0604, 0.6283, 0.0479], ["H", "2i", 0.0428, 0.0485, 0.3912], ["H", "2i", 0.1203, 0.8874, 0.3232], ["H", "2i", 0.1547, 0.4664, 0.8387], ["H", "2i", 0.257, 0.0478, 1.0025], ["H", "2i", 0.2708, 1.0281, 0.4919], ["H", "2i", 0.2896, 0.6172, 0.3379], ["H", "2i", 0.3919, 0.5552, 0.7951], ["H", "2i", 0.4654, 0.1351, 0.8835], ["H", "2i", 0.4557, 0.9527, 0.2998], ["H", "2i", 0.4521, 0.8737, 0.722], ["Cl", "2i", 0.0003, 0.33, 0.5392], ["Cl", "2i", 0.2333, 0.7479, 0.8212]], "relaxed_in": "r²SCAN+rVV10", "starting_structure": "a measured one from the Crystallography Open Database"}, "values": {"band_gap_eV": 4.19, "gap_type": "indirect", "valence_top_at": "zone-boundary point k = (0.5, 0, 0)", "conduction_bottom_at": "zone-boundary point k = (0, 0.5, 0)", "least_direct_gap_eV": 4.22, "least_direct_gap_at": "near k = (0.33, 0.33, 0)", "band_gap_with_spin_orbit_eV": 4.19}, "ground_state": {"method": "r²SCAN+rVV10", "program": "dft", "energy_above_hull_meV_per_atom": 219, "band_gap_eV": 3.23, "magnetic_order": "none"}, "notes_on_the_results": {"notes": ["Spin–orbit coupling doesn't change the gap in r²SCAN on this structure, and so is taken not to change HSE06's."]}, "run_times": {"this_property": ["HSE06 single point with band energies (62 atoms, 12 k-points, bands at 9 k-points): 24 s on 32 vCPUs (AMD EPYC).", "r²SCAN single point, 2 runs (62 atoms): 17 s (18 k-points) and 31 s (60 k-points) on 16 vCPUs (Intel Xeon).", "r²SCAN single point with band energies, 2 runs (62 atoms, 18 k-points): 38 s (bands at 82 k-points) and 68 s (bands at 78 k-points) on 16 vCPUs (Intel Xeon).", "r²SCAN+SOC single point with band energies (62 atoms, 18 k-points, with a search for the band edges over many further k-points): 43 s on 16 vCPUs (Intel Xeon).", "Together these used 65 vCPU-minutes.", "Of these, the runs added for a study of the band edges with spin–orbit coupling (methods run: r²SCAN, r²SCAN+SOC) used 53 vCPU-minutes.", "A calculation may also rest on runs that weren't added for it."]}}